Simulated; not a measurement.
{"formula": "SrFe2B6", "space_group": "Immm", "property": "electric field gradients and quadrupole couplings", "method": {"name": "r²SCAN", "program": "dft", "known_error": "In our tests on 74 crystals, none a known magnet or with a U, 83 quadrupole couplings lay typically 10% from the measured ones, but small ones can be far off, and in four salts with nearly degenerate d orbitals Fe's Mössbauer splittings were mostly 1.6 to 3 times too large."}, "notes": ["The gradients are for atoms at rest. Vzz is the tensor's principal value of largest size. A coupling is the size of eQVzz/h, for the isotope's tabulated quadrupole moment Q (Stone, IAEA, INDC(NDS)-0833, 2021). A site's number counts its element's sites in the structure's order.", "The remaining notes are on the crystal's structure and ground state.", "r²SCAN puts the magnetic metals Cr, Fe and Co too low in energy beside many of their compounds, so one that has been made can seem unstable, most of all where that element is among its competing phases.", "A non-collinear magnetic order, of which none was calculated, may be lower.", "r²SCAN can give a metal moments that are too large, or that the real one lacks, and can choose the wrong order."], "caution": "Some of these results are doubtful; see the notes after them.", "values": {"sites": {"Sr": {"Vzz_1e21_V_per_m2": 7.7, "asymmetry": 0.42, "isotope": "87Sr", "quadrupole_coupling_size_MHz": 56.8, "highest_NQR_line_MHz": 9.33}, "Fe": {"Vzz_1e21_V_per_m2": -5.07, "asymmetry": 0.57}, "B1": {"Vzz_1e21_V_per_m2": 0.9, "asymmetry": 0.58, "Vzz_axis": "along a", "isotope": "11B", "quadrupole_coupling_size_MHz": 0.888, "highest_NQR_line_MHz": 0.468}, "B2": {"Vzz_1e21_V_per_m2": 0.96, "asymmetry": 0.29, "isotope": "11B", "quadrupole_coupling_size_MHz": 0.938, "highest_NQR_line_MHz": 0.475}}}, "structure": {"cell": {"a": 3.072, "b": 6.569, "c": 8.306}, "sites": [["Sr", "2a", 0, 0, 0], ["Fe", "4j", 0.5, 0, 0.3415], ["B", "4h", 0, 0.1346, 0.5], ["B", "8l", 0, 0.2317, 0.3028]], "relaxed_in": "r²SCAN", "starting_structure": "a calculated one from the Alexandria database"}, "ground_state": {"method": "r²SCAN", "program": "dft", "energy_above_hull_meV_per_atom": 143, "magnetic_order": "antiferromagnetic"}, "notes_on_the_results": {"notes": ["By Löwdin's projections, B1's p orbital along the axis of Vzz holds 0.84 electrons, and the two across it 0.89 each on average; B2's p orbital along the axis of Vzz holds 0.80 electrons, and the two across it 0.88 each on average. These counts move charge from anions to cations, so they compare only between sites with like neighbours, and to about 0.03 electron. In our tests an imbalance of under 0.2 electron followed the gradient poorly.", "At Sr and Fe, a coarser mesh of k-points may change the gradient by up to a quarter, or by 0.04 × 10²¹ V/m² where it is small.", "The gradients are those of the magnetic state, whose order, uneven filling of the orbitals or slight distortion can give a site a gradient or an asymmetry that the structure's symmetry forbids. Where it makes a site's atoms differ, the largest is given. Vzz runs from +0.89 to +0.96 at B2. An NQR line leaves out the hyperfine field of that order, which would split it.", "The remaining notes are on the crystal's structure and ground state.", "In its magnetic order, a distortion strains the crystal by up to 0.3% and shifts atoms by up to 0.03 Å, which is averaged out in the structure that is given."]}, "run_times": {"this_property": ["r²SCAN single point with electric field gradients, 2 runs (18 atoms, spin-polarised): 19 s (540 k-points) and 42 s (1,152 k-points) on 16 vCPUs (AMD EPYC).", "r²SCAN single point (18 atoms, 540 k-points, spin-polarised): 25 s on 16 vCPUs (AMD EPYC).", "Together these used 23 vCPU-minutes."]}}